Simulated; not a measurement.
{"formula": "AuIn8Sn2", "space_group": "C2/m", "property": "relaxed structure and formation energy", "method": {"name": "r²SCAN", "program": "dft", "known_error": "On alloys and other crystals with few anions or none in our tests, it missed measured formation enthalpies by 0.05 eV per atom and volumes by 1.5% on average. Its competing phases and elements may have used any of our builds. Put on one zero, their energies agreed within 0.13 meV per atom in nine of ten, but about one magnetic run in fifty ended in another state."}, "notes": ["A learned potential took the relaxation's first steps, and DFT finished it. No distortion of lower symmetry was looked for, except any that an order of spins or orbitals brings, so the crystal may be unstable against one.", "The hull is built from a list of measured and predicted phases of these elements, in the same method. Most of those were relaxed by a learned potential and then loosely by DFT, which in a few left the potential's cell as it was.", "In our tests the cohesive energies of 22 transition metals missed by 0.4 eV per atom on average, and a compound carries its elements' errors in proportion.", "The states at the Fermi level are averaged over about 0.1 eV.", "A label such as In1 counts that element's sites, in the structure's order.", "The formation energy is relative to fcc Au, tetragonal In and grey Sn.", "Our list of phases has no other structure of this formula, so none was compared.", "r²SCAN puts grey tin, the reference for Sn, about 0.1 eV per atom too far below white tin, the metal (against the real difference in Mehl et al., arXiv:2010.07168). So a metal's formation energy can be about 0.1 eV too high for each Sn atom, as our fit to measured intermetallics also finds, with a wide scatter. That changes its energy above the hull only where elemental Sn is a competing phase."], "structure": {"cell": {"a": 17.361, "b": 5.166, "c": 6.716, "beta": 104.67}, "sites": [["Au", "2a", 0, 0, 0], ["In", "4i", 0.1137, 0, 0.7655], ["In", "4i", 0.1565, 0, 0.2863], ["In", "4i", 0.2969, 0, 0.9378], ["In", "4i", 0.5038, 0, 0.7712], ["Sn", "4i", 0.3462, 0, 0.4509]], "relaxed_in": "r²SCAN", "before_relaxation": {"source": "a calculated one from the Alexandria database", "space_group": "C2/m", "cell": {"a": 17.508, "b": 5.157, "c": 6.86, "beta": 104.42}, "sites": [["Au", "2a", 0, 0, 0], ["In", "4i", 0.1147, 0, 0.7668], ["In", "4i", 0.1538, 0, 0.2865], ["In", "4i", 0.2988, 0, 0.9332], ["In", "4i", 0.4989, 0, 0.762], ["Sn", "4i", 0.3408, 0, 0.4388]]}}, "values": {"formation_energy_eV_per_atom": -0.015, "energy_above_hull_meV_per_atom": 81, "cohesive_energy_eV_per_atom": 2.66, "band_gap_eV": 0.0, "states_at_fermi_level_per_eV_per_atom": 0.43, "unenhanced_sommerfeld_coefficient_mJ_per_K2_per_mol_of_atoms": 1.01, "density_g_per_cm3": 7.71, "volume_Å3_per_atom": 26.49, "magnetic_order": "none", "formation_energy_with_spin_orbit_eV_per_atom": -0.015, "band_gap_with_spin_orbit_eV": 0.0, "states_at_fermi_level_with_spin_orbit_per_eV_per_atom": 0.42, "dimensions_of_bonding": 3, "is_polar": false, "nearest_neighbours_Å": {"Au–In": 2.82, "In–Sn": 3.02, "In–In": 3.1}, "neighbours": {"Au": "8 In (2 at 2.82, 2 at 2.90 and 4 at 3.01 Å) [distorted cube]", "In1": "1 Au at 2.82 Å, 7 In at 3.10 to 3.48 Å and 2 Sn at 3.13 Å", "In2": "1 Au at 2.90 Å, 3 Sn (2 at 3.14 and 1 at 3.20 Å) and 4 In (2 at 3.19, 1 at 3.39 and 1 at 3.48 Å)", "In3": "8 In at 3.10 to 3.52 Å and 2 Sn at 3.33 and 3.58 Å", "In4": "2 Au at 3.01 Å, 2 Sn at 3.02 and 3.31 Å and 5 In at 3.11 to 3.61 Å", "Sn": "9 In at 3.02 to 3.58 Å"}, "lowest_mixture_of_other_formulas": [{"formula": "In", "space_group": "Cmce", "share_of_atoms": 0.545, "formation_energy_eV_per_atom": -0.019, "lies_below_the_elements_reference": true, "structure_is_by_analogy": true}, {"formula": "AuIn2", "space_group": "Fm-3m", "share_of_atoms": 0.273, "formation_energy_eV_per_atom": -0.312, "structure_is_from": "the Materials Project"}, {"formula": "Sn", "share_of_atoms": 0.182}], "energy_above_that_mixture_meV_per_atom": 81}, "notes_on_the_results": {"notes": ["The values with spin–orbit coupling rest on a further run, with no atom moved. All the others leave it out. The coupling's change in the states at the Fermi level is only rough, above all near a band's edge, since its tetrahedra aren't corrected for the bands' curvature.", "No moments survive from a start with parallel spins."]}, "run_times": {"relaxation_and_ground_state": ["The learned potential PET-MAD, first guess at the structure, which DFT may not use (11 atoms): 12 s on 4 vCPUs (AMD EPYC).", "r²SCAN single point, 2 runs (11 atoms): 10 s (120 k-points, light settings) and 20 s (36 k-points, spin-polarised) on 4 vCPUs (AMD EPYC).", "r²SCAN single point, 2 runs (11 atoms): 7 s (120 k-points, spin-polarised, light settings) and 11 s (360 k-points) on 16 vCPUs (AMD EPYC).", "r²SCAN relaxation, 2 runs (11 atoms): 28 s (144 k-points, 12 steps) and 33 s (360 k-points, 6 steps) on 16 vCPUs (AMD EPYC).", "r²SCAN single point with band energies (11 atoms, 196 k-points, bands at 233 k-points): 25 s on 16 vCPUs (AMD EPYC).", "r²SCAN single point with density of states (11 atoms, 72 k-points, 576-point k-mesh for the density of states): 13 s on 16 vCPUs (AMD EPYC).", "r²SCAN+SOC single point with density of states (11 atoms, 72 k-points, 576-point k-mesh for the density of states): 29 s on 16 vCPUs (AMD EPYC).", "Together these used 42 vCPU-minutes."]}}